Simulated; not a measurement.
{"formula": "Ni5Ir", "space_group": "Cmmm", "property": "optical response and colour of a metal", "method": {"name": "r²SCAN", "program": "dft", "known_error": "In our tests on 21 metals, its reflectance near 633 nm missed the measured one by 4 percentage points in the median, but by 19 to 28 in copper, TiN and AuAl₂, and in an earlier test by 38 in VN."}, "notes": ["The spectrum is that of independent particles, without local fields or spin–orbit coupling. The free electrons' damping isn't calculated, but taken as 0.1 eV. The transitions between bands are smeared by 0.1 eV, and their lifetimes, which would smooth peaks and dips, are left out.", "A reflectance is a flat surface's at normal incidence, and the colour is that of its mirror reflection in daylight. They and ε are means over polarisations. The film is free-standing and has that mean ε, and the sunlight is AM1.5G. The sphere is far smaller than the wavelength, and a value for a range is a mean over photon energy.", "These are the figures of the magnetic order that is given, and can change much with that order. The plasma energy and colour can be far off if the moments are false.", "The lowest plasmon is taken as the first energy at which ε₁ rises through zero with an ε₂ under 2, or under 5 if that zero is sharp.", "The remaining notes are on the crystal's structure and ground state.", "The magnetic orders were compared without spin–orbit coupling, which is strong on Ir, and can change which is lowest.", "r²SCAN can give a metal moments that are too large, or that the real one lacks, and can choose the wrong order."], "structure": {"cell": {"a": 3.575, "b": 10.652, "c": 3.554}, "sites": [["Ni", "2a", 0, 0, 0], ["Ni", "4i", 0, 0.3295, 0], ["Ni", "4j", 0, 0.1679, 0.5], ["Ir", "2c", 0.5, 0, 0.5]], "relaxed_in": "r²SCAN", "starting_structure": "a calculated one from the Alexandria database"}, "values": {"unscreened_plasma_energy_of_free_electrons_eV": 5.5, "least_unscreened_plasma_energy_over_polarisations_eV": 4.99, "polarisation_of_plasmon_and_onset": "along a", "lowest_plasmon_eV": null, "interband_onset_eV": null, "reflectance_percent": {"450 nm": 68, "550 nm": 67, "633 nm": 69, "650 nm": 70}, "permittivity_at_633_nm": {"ε1": -14, "ε2": 26}, "interband_ε2": {"0.5 eV": 122, "0.75 eV": 71, "1 eV": 49, "1.25 eV": 43, "1.5 eV": 36, "2 eV": 25, "3 eV": 14, "5 eV": 4.7}, "plasmonic_quality_−ε1/ε2_at_633_nm": 0.55, "colour_CIELAB": {"L*": 86, "a*": 2, "b*": 0, "C*": 2}, "sunlight_absorbed_by_an_opaque_piece_percent": 27, "daylight_through_a_10_nm_film_percent": 16, "width_of_hyperbolic_range_eV": 0.0, "absorption_of_a_small_sphere_in_water_um2_per_um3": {"400 to 700 nm": 11, "700 to 1350 nm": 3.0}, "mean_interband_ε2_from_800_to_2500_nm": 59}, "ground_state": {"method": "r²SCAN", "program": "dft", "energy_above_hull_meV_per_atom": 23, "magnetic_order": "ferromagnetic"}, "notes_on_the_results": {"notes": ["The free electrons' plasma energy is 5.50 eV (5.9 along a, 5.0 along b and 5.5 along c). The plasmon is given for light polarised along a, where the crystal conducts best. That polarisation's ε₁ first rises through zero at 9.75 eV, but with an ε₂ of 2.7 that is too damped to count as a plasmon. With such a loss a zero counts only if its width is under a fifth of its energy, and this one's width is more than that energy. That polarisation has no plasmon up to 24 eV.", "Up to 8 eV, the mean ε₂ of the transitions between bands has a local peak of 5.8 at 6.7 eV. For light polarised along a, the ε₂ of the transitions between bands is already over 1 at 0.3 eV, the lowest energy that is looked at, so no onset is given.", "The absorption of a small sphere of it in water has no strong, clear peak between 0.5 and 5 eV, but rises to 113 μm² per μm³ by 5 eV. The sphere's plasmon needs ε₁ near −3.5 and a small ε₂.", "From 6.50 eV to 6.59 eV, ε₁ is negative for one polarisation and positive for another. But to count as hyperbolic it has to be larger in size than ε₂ in both, and no such range is 0.05 eV wide. Within that stretch it comes nearest at 6.56 eV, where ε is −0.45 + 5.4i along a, −0.57 + 5.3i along b and 0.07 + 5.0i along c.", "The remaining notes are on the crystal's structure and ground state.", "Another structure of this formula, one from Alexandria in space group C2/m, lies 9 meV per atom below the crystal."]}, "run_times": {"this_property": ["r²SCAN single point with independent-particle optics (6 atoms, 1,344 k-points, 53 empty bands, k·p interpolation between the k-points, spin-polarised): 54 min on 4 vCPUs (AMD EPYC)."]}}